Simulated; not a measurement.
{"formula": "NaCrGe2O6", "space_group": "C2/c", "property": "refractive index and optical absorption", "method": {"name": "r²SCAN+U by independent particles, moved to HSE06's gap, without excitons, local fields, phonons or spin–orbit coupling", "program": "dft", "known_error": "We have no test on magnets, and in our tests on 54 other crystals with direct gaps over 1.2 eV, it missed the refractive index measured below the gap by 3% on average."}, "notes": ["In a magnet one shift for all transitions is crude, and those within an ion's own shell, which colour many such crystals, are missing.", "The onsets share the error of HSE06's gap. In our tests on 44 magnetic insulators of 3d metals, HSE06 missed the measured gap, mostly an edge of absorption, by 0.7 eV on average, and was usually too wide.", "Coordinates of k are in the reciprocal axes of the conventional cell.", "The remaining notes are on the crystal's structure and ground state.", "In our tests on oxides, the gap in r²SCAN with a U missed measured ones by 0.5 eV on average, and was about as often too wide as too narrow.", "r²SCAN+U can choose the wrong magnetic order, or give one to a crystal that really has none."], "caution": "The crystal's structure or ground state is in some doubt; see the notes after the results.", "structure": {"cell": {"a": 9.94, "b": 8.828, "c": 5.461, "beta": 107.35}, "sites": [["Na", "4e", 0, 0.1955, 0.25], ["Cr", "4e", 0, 0.588, 0.25], ["Ge", "8f", 0.2097, 0.0967, 0.772], ["O", "8f", 0.1055, 0.4176, 0.1285], ["O", "8f", 0.1369, 0.0167, 0.9975], ["O", "8f", 0.1394, 0.2739, 0.6849]], "relaxed_in": "r²SCAN+U (U = 1 eV on Cr)", "starting_structure": "a measured one from the Crystallography Open Database"}, "values": {"refractive_index_at_long_wavelengths": 1.81, "electronic_permittivity": 3.29, "refractive_index_at_589_nm": 1.84, "refractive_index_at_589_nm_by_polarisation": {"at 8° from c": 1.82, "along b": 1.84, "nearly perpendicular to the bc plane": 1.86}, "birefringence_at_long_wavelengths": 0.033, "birefringence_at_589_nm": 0.036, "abbe_number": 41, "onset_of_direct_absorption_at_1_per_μm_eV": 4.7, "onset_above_band_gap_eV": 0.22, "onset_of_direct_absorption_at_10_per_μm_eV": 6.32, "direct_absorption_at_589_nm_per_μm": 0, "efficiency_of_an_ideal_solar_cell_0.5_μm_thick_by_direct_absorption_percent": 0.0}, "ground_state": {"method": "r²SCAN+U", "program": "dft", "energy_above_hull_meV_per_atom": 0, "magnetic_order": "ferromagnetic", "kind_of_order_is_decided_in_this_method": false}, "notes_on_the_results": {"notes": ["Every transition is moved up by 1.55 eV, which makes the least direct gap 4.66 eV, as in HSE06. The band gap in HSE06 is 4.48 eV, and without phonons nothing is absorbed between the two.", "The transition across r²SCAN+U's least direct gap, at a point near k = (0, 0.08, 0.33), is weak: its Kane energy 2|p|²/m is 0.02 eV, as a mean over polarisations. The first transition at that point whose mean Kane energy is 1 eV or more lies 2.46 eV higher.", "The polarisations' onsets lie close together: their spread, from where one reaches 1 per μm to where all do, is 0.05 eV.", "Up to 12 eV, the mean ε₂, smoothed, has a peak of 3.9 at 7.7 eV.", "The remaining notes are on the crystal's structure and ground state.", "The magnetic order is undecided, since the lowest states are too close to rank with confidence.", "The gap depends on the order: in r²SCAN+U and on the same k-points, another state, with opposed spins and no net moment, has a gap that is 0.12 eV wider."]}, "run_times": {"this_property": ["HSE06 single point with band energies (20 atoms, 36 k-points, bands at 6 k-points, spin-polarised): 57 s on 16 vCPUs (AMD EPYC).", "r²SCAN+U single point with independent-particle optics, 2 runs (20 atoms, 240 k-points, spin-polarised): 46 s (1 k-point for the optics, 40 empty bands) and 12 min (63 empty bands) on 16 vCPUs (AMD EPYC).", "Together these used 3.6 vCPU-hours."]}}